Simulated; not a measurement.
{"formula": "Ti2Pd3Au3", "space_group": "R32", "property": "orbital make-up of the electronic states", "method": {"name": "r²SCAN, with Löwdin's projections of the states", "program": "our DFT code", "known_error": "In our tests on 61 crystals, our DFT code and VASP agreed within 0.05 eV on a centre and 1 point on a share nine times in ten, but another choice of orbitals often changes a share by 10 to 60% of itself, and typically moves a centre by 0.1 eV, or by 0.3 for an early metal's d and 0.7 for a metal's p."}, "notes": ["Our DFT code projects the states on free atoms' orbitals, made orthogonal by Löwdin's method, and our own script averages over energy, so counts and shares are approximate.", "A shell's centre is the mean energy of the middle 80% of its filled states, over all its element's atoms, and its marks are the means around their 10% and 90% points. Its count includes its share of the bonds, so a formally empty shell has one too.", "Energies are from the Fermi level, and states are counted down to −12 eV, or −17 for Ti 3d. A shell may have gaps between its marks, so its centre is a mean and needn't be a level. Weight in a distant band can pull a mark far out, and the centre too.", "Densities of states are of both spins, and are converged to about 5%, except beside narrow peaks and in dips. Those at the Fermi level are averaged over about 0.1 eV, so beside a steep edge they take in its tail.", "The rest of the states lies in shells that aren't named, such as most elements' outer s, or in no orbital, as between the atoms. Most metals' empty p shells aren't projected on, so their neighbours' counts and shares take in part of that weight.", "These states are calculated without spin–orbit coupling, which would split Au 5d."], "values": {"filled_shells": {"Ti 3d": {"electrons_per_atom": 2.8, "centre_eV": -2.01, "lower_mark_eV": -5.4, "upper_mark_eV": -0.2}, "Pd 4d": {"electrons_per_atom": 9.3, "centre_eV": -2.87, "lower_mark_eV": -5.4, "upper_mark_eV": -1.5}, "Au 5d": {"electrons_per_atom": 9.6, "centre_eV": -4.85, "lower_mark_eV": -6.2, "upper_mark_eV": -2.3}}, "states_at_the_fermi_level_per_eV_per_atom": 0.41, "mean_states_per_eV_per_atom_in_ranges_from_the_fermi_level": {"−1.5 to 0 eV": 0.6, "−0.3 to 0 eV": 0.76, "0 to 0.3 eV": 0.24, "0 to 1.5 eV": 1.01}, "shares_at_the_fermi_level_percent": {"Ti 3d": 55, "Pd 4d": 15, "Au 5d": 6, "the rest": 23}, "states_at_the_fermi_level_per_eV_per_atom_of_its_element": {"Ti 3d": 0.9, "Pd 4d": 0.16, "Au 5d": 0.07}}, "structure": {"cell": {"a": 7.158, "c": 8.751}, "sites": [["Ti", "6c", 0, 0, 0.2475], ["Pd", "9d", 0.2488, 0, 0], ["Au", "9e", 0.7464, 0, 0.5]], "relaxed_in": "r²SCAN", "starting_structure": "a calculated one from the Alexandria database"}, "ground_state": {"method": "r²SCAN", "program": "our DFT code", "energy_above_hull_meV_per_atom": 71, "magnetic_order": "none"}, "notes_on_the_results": {"notes": ["Within 1.5 eV of the Fermi level the density of states, per eV and atom and averaged over about 0.1 eV, is highest (2.80) at +1.25 eV. Within 1.5 eV of the Fermi level it is lowest (0.099) at +0.55 eV."]}, "run_times": {"this_property": ["Our DFT code, r²SCAN single point with density of states (8 atoms, 7×7×7 k-mesh, 13×13×13 k-mesh for the density of states): 19 s on 16 vCPUs (AMD EPYC)."]}}